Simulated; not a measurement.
{"material": "amorphous Zr₀.₆Si₀.₄O₂ on GaN", "family": "amorphous insulators on GaN and silicon carbide", "design": {"channel": "GaN", "host": "Zr", "guest": "Si", "share": 0.4, "nitrogen": 0}, "what": "one periodic stack of amorphous Zr₀.₆Si₀.₄O₂ and GaN(0001), with two interfaces", "formula": "Ga120Zr22H18N120O83Si15", "method": "Quenched from the melt with the learned potential PET-MAD, and partly relaxed in r²SCAN with the channel's inner planes held. The barriers use this stack's line-up, HSE06 edges for the channel, and dielectric-dependent PBE0 edges for the vibrating glass. The channel is two mirrored halves, whose backs are capped with hydrogen and face each other across a gap.", "check_against_measurements": {"summary": "Barriers for holes were compared with 18 photoemission values from three groups, mostly of simple oxides on GaN. A change of insulator within one group's values was 0.63 eV off, against 1.03 eV for predicting no change, but among the metal oxides alone it was hardly better than predicting no change. Barriers for electrons failed the same check (1.6 eV off, no better than no change), and oxynitrides, the interface's own dipole and the other properties are unchecked.", "properties": {"barrier for holes": {"bar": "missed, with an error in a change of 0.63 eV, where 0.5 was allowed and predicting no change gives 1.03", "least_change_taken_as_resolved": "0.65 eV"}}, "failed": {"barrier for electrons": "an error in a change of 1.63 eV, against a bar of 0.50 and 1.60 for predicting no change"}}, "caveats": ["The hybrid's gaps of these glasses can miss those of real films by about 2 eV either way. Silica's is 9.9 eV against a measured 8.9 (Afanas'ev and Stesmans, 2000), and MgO's barriers on GaN are 2.3 eV for holes and 0.1 for electrons, against a measured 1.2 and 2.8 (Supardan and colleagues, 2019)."], "caution": "Some of these results are doubtful; see the notes after them.", "against_photoemission": "This very pair wasn't compared. In the check's ZrO₂ on GaN, the insulator's conduction edge over the channel's valence edge is 0.32 eV below one group's measured value, and the barrier for holes is 0.75 eV above one group's measured value. This design may miss by another amount.", "quench_ps": 13.8, "barriers_ev": {"electrons": 2.24, "holes": 1.335}, "r2scan_gap_at_one_k_point_ev": 2.227, "largest_force_left_ev_angstrom": 0.066, "structure_from_learned_potential": {"lattice_angstrom": [[9.567, 5.524, 0.0], [-9.567, 5.524, 0.0], [0.0, 0.0, 46.18]], "sites_fractional": [["Ga", 0.998, 0.5033, 0.6044], ["Ga", 0.1672, 0.8371, 0.6067], ["Ga", 0.0084, 0.0049, 0.6087], ["Ga", 0.1642, 0.3375, 0.6081], ["Ga", 0.3324, 0.6679, 0.6084], ["Ga", 0.3366, 0.174, 0.6073], ["Ga", 0.501, 0.5048, 0.6069], ["Ga", 0.6662, 0.8349, 0.6083], ["Ga", 0.5001, 0.006, 0.6009], ["Ga", 0.6734, 0.3475, 0.6107], ["Ga", 0.8349, 0.6754, 0.6036], ["Ga", 0.8305, 0.1678, 0.6102], ["N", 0.1694, 0.6704, 0.5938], ["N", 0.3347, 0.0066, 0.5921], ["N", 0.1708, 0.1755, 0.5935], ["N", 0.333, 0.5028, 0.5935], ["N", 0.4986, 0.8373, 0.5938], ["N", 0.5053, 0.3395, 0.5951], ["N", 0.6645, 0.6704, 0.5924], ["N", 0.8359, 0.0022, 0.596], ["N", 0.667, 0.1766, 0.5948], ["N", 0.8319, 0.5033, 0.5921], ["N", 0.0044, 0.8401, 0.592], ["N", 0.994, 0.3325, 0.5936], ["Ga", 0.1678, 0.6676, 0.5513], ["Ga", 0.3323, 0.0009, 0.5502], ["Ga", 0.167, 0.1679, 0.5516], ["Ga", 0.3329, 0.4997, 0.5515], ["Ga", 0.4997, 0.8322, 0.551], ["Ga", 0.5014, 0.3341, 0.552], ["Ga", 0.6659, 0.6669, 0.5508], ["Ga", 0.8342, 0.0003, 0.5526], ["Ga", 0.669, 0.1703, 0.5515], ["Ga", 0.8323, 0.4996, 0.5506], ["Ga", 0.001, 0.8349, 0.5506], ["Ga", 0.9992, 0.3324, 0.5515], ["N", 0.0, 0.5, 0.5375], ["N", 0.1667, 0.8333, 0.5375], ["N", 0.0, 0.0, 0.5375], ["N", 0.1667, 0.3333, 0.5375], ["N", 0.3333, 0.6667, 0.5375], ["N", 0.3333, 0.1667, 0.5375], ["N", 0.5, 0.5, 0.5375], ["N", 0.6667, 0.8333, 0.5375], ["N", 0.5, 0.0, 0.5375], ["N", 0.6667, 0.3333, 0.5375], ["N", 0.8333, 0.6667, 0.5375], ["N", 0.8333, 0.1667, 0.5375], ["Ga", 0.0, 0.5, 0.4951], ["Ga", 0.1667, 0.8333, 0.4951], ["Ga", 0.0, 0.0, 0.4951], ["Ga", 0.1667, 0.3333, 0.4951], ["Ga", 0.3333, 0.6667, 0.4951], ["Ga", 0.3333, 0.1667, 0.4951], ["Ga", 0.5, 0.5, 0.4951], ["Ga", 0.6667, 0.8333, 0.4951], ["Ga", 0.5, 0.0, 0.4951], ["Ga", 0.6667, 0.3333, 0.4951], ["Ga", 0.8333, 0.6667, 0.4951], ["Ga", 0.8333, 0.1667, 0.4951], ["N", 0.1667, 0.6667, 0.4812], ["N", 0.3333, 1.0, 0.4812], ["N", 0.1667, 0.1667, 0.4812], ["N", 0.3333, 0.5, 0.4812], ["N", 0.5, 0.8333, 0.4812], ["N", 0.5, 0.3333, 0.4812], ["N", 0.6667, 0.6667, 0.4812], ["N", 0.8333, 1.0, 0.4812], ["N", 0.6667, 0.1667, 0.4812], ["N", 0.8333, 0.5, 0.4812], ["N", 0.0, 0.8333, 0.4812], ["N", 1.0, 0.3333, 0.4812], ["Ga", 0.1667, 0.6667, 0.4389], ["Ga", 0.3333, 1.0, 0.4389], ["Ga", 0.1667, 0.1667, 0.4389], ["Ga", 0.3333, 0.5, 0.4389], ["Ga", 0.5, 0.8333, 0.4389], ["Ga", 0.5, 0.3333, 0.4389], ["Ga", 0.6667, 0.6667, 0.4389], ["Ga", 0.8333, 1.0, 0.4389], ["Ga", 0.6667, 0.1667, 0.4389], ["Ga", 0.8333, 0.5, 0.4389], ["Ga", 0.0, 0.8333, 0.4389], ["Ga", 1.0, 0.3333, 0.4389], ["N", 0.0, 0.5, 0.425], ["N", 0.1667, 0.8333, 0.425], ["N", 0.0, 0.0, 0.425], ["N", 0.1667, 0.3333, 0.425], ["N", 0.3333, 0.6667, 0.425], ["N", 0.3333, 0.1667, 0.425], ["N", 0.5, 0.5, 0.425], ["N", 0.6667, 0.8333, 0.425], ["N", 0.5, 0.0, 0.425], ["N", 0.6667, 0.3333, 0.425], ["N", 0.8333, 0.6667, 0.425], ["N", 0.8333, 0.1667, 0.425], ["Ga", 0.0, 0.5, 0.3826], ["Ga", 0.1667, 0.8333, 0.3826], ["Ga", 0.0, 0.0, 0.3826], ["Ga", 0.1667, 0.3333, 0.3826], ["Ga", 0.3333, 0.6667, 0.3826], ["Ga", 0.3333, 0.1667, 0.3826], ["Ga", 0.5, 0.5, 0.3826], ["Ga", 0.6667, 0.8333, 0.3826], ["Ga", 0.5, 0.0, 0.3826], ["Ga", 0.6667, 0.3333, 0.3826], ["Ga", 0.8333, 0.6667, 0.3826], ["Ga", 0.8333, 0.1667, 0.3826], ["N", 0.1667, 0.6667, 0.3688], ["N", 0.3333, 1.0, 0.3688], ["N", 0.1667, 0.1667, 0.3688], ["N", 0.3333, 0.5, 0.3688], ["N", 0.5, 0.8333, 0.3688], ["N", 0.5, 0.3333, 0.3688], ["N", 0.6667, 0.6667, 0.3688], ["N", 0.8333, 1.0, 0.3688], ["N", 0.6667, 0.1667, 0.3688], ["N", 0.8333, 0.5, 0.3688], ["N", 0.0, 0.8333, 0.3688], ["N", 1.0, 0.3333, 0.3688], ["H", 0.3333, 1.0, 0.3467], ["H", 0.1667, 0.1667, 0.3467], ["H", 0.3333, 0.5, 0.3467], ["H", 0.5, 0.8333, 0.3467], ["H", 0.6667, 0.6667, 0.3467], ["H", 0.6667, 0.1667, 0.3467], ["H", 0.8333, 0.5, 0.3467], ["H", 0.0, 0.8333, 0.3467], ["H", 1.0, 0.3333, 0.3467], ["Ga", 0.0004, 0.5002, 0.9998], ["Ga", 0.1639, 0.8301, 0.998], ["Ga", 0.0028, 0.0024, 0.9975], ["Ga", 0.1672, 0.3357, 0.0014], ["Ga", 0.3349, 0.6675, 0.0016], ["Ga", 0.3329, 0.1605, 0.0001], ["Ga", 0.4873, 0.4849, 0.0], ["Ga", 0.6724, 0.8307, 0.9985], ["Ga", 0.4999, 0.9983, 0.9984], ["Ga", 0.6626, 0.3336, 0.0002], ["Ga", 0.8332, 0.6626, 0.0028], ["Ga", 0.8263, 0.1632, 0.0023], ["N", 0.165, 0.667, 0.0139], ["N", 0.33, 0.9931, 0.0134], ["N", 0.1678, 0.1679, 0.0132], ["N", 0.3314, 0.5003, 0.0154], ["N", 0.5059, 0.8335, 0.0126], ["N", 0.4956, 0.3263, 0.0153], ["N", 0.6592, 0.6561, 0.0128], ["N", 0.8353, 0.998, 0.0139], ["N", 0.6603, 0.1662, 0.014], ["N", 0.8344, 0.4962, 0.0142], ["N", 0.0008, 0.8358, 0.0132], ["N", 0.9966, 0.3328, 0.0145], ["Ga", 0.1662, 0.6671, 0.0561], ["Ga", 0.333, 0.9989, 0.0556], ["Ga", 0.1668, 0.1666, 0.0557], ["Ga", 0.3333, 0.4999, 0.0568], ["Ga", 0.5016, 0.8341, 0.0555], ["Ga", 0.4993, 0.3323, 0.0566], ["Ga", 0.6647, 0.6651, 0.0557], ["Ga", 0.8342, 0.9992, 0.0559], ["Ga", 0.665, 0.1665, 0.0561], ["Ga", 0.8337, 0.4988, 0.0565], ["Ga", 0.0016, 0.8352, 0.0557], ["Ga", 0.9997, 0.3337, 0.0565], ["N", 0.0, 0.5, 0.0701], ["N", 0.1667, 0.8333, 0.0701], ["N", 0.0, 0.0, 0.0701], ["N", 0.1667, 0.3333, 0.0701], ["N", 0.3333, 0.6667, 0.0701], ["N", 0.3333, 0.1667, 0.0701], ["N", 0.5, 0.5, 0.0701], ["N", 0.6667, 0.8333, 0.0701], ["N", 0.5, 0.0, 0.0701], ["N", 0.6667, 0.3333, 0.0701], ["N", 0.8333, 0.6667, 0.0701], ["N", 0.8333, 0.1667, 0.0701], ["Ga", 0.0, 0.5, 0.1125], ["Ga", 0.1667, 0.8333, 0.1125], ["Ga", 0.0, 0.0, 0.1125], ["Ga", 0.1667, 0.3333, 0.1125], ["Ga", 0.3333, 0.6667, 0.1125], ["Ga", 0.3333, 0.1667, 0.1125], ["Ga", 0.5, 0.5, 0.1125], ["Ga", 0.6667, 0.8333, 0.1125], ["Ga", 0.5, 0.0, 0.1125], ["Ga", 0.6667, 0.3333, 0.1125], ["Ga", 0.8333, 0.6667, 0.1125], ["Ga", 0.8333, 0.1667, 0.1125], ["N", 0.1667, 0.6667, 0.1263], ["N", 0.3333, 1.0, 0.1263], ["N", 0.1667, 0.1667, 0.1263], ["N", 0.3333, 0.5, 0.1263], ["N", 0.5, 0.8333, 0.1263], ["N", 0.5, 0.3333, 0.1263], ["N", 0.6667, 0.6667, 0.1263], ["N", 0.8333, 1.0, 0.1263], ["N", 0.6667, 0.1667, 0.1263], ["N", 0.8333, 0.5, 0.1263], ["N", 0.0, 0.8333, 0.1263], ["N", 1.0, 0.3333, 0.1263], ["Ga", 0.1667, 0.6667, 0.1687], ["Ga", 0.3333, 1.0, 0.1687], ["Ga", 0.1667, 0.1667, 0.1687], ["Ga", 0.3333, 0.5, 0.1687], ["Ga", 0.5, 0.8333, 0.1687], ["Ga", 0.5, 0.3333, 0.1687], ["Ga", 0.6667, 0.6667, 0.1687], ["Ga", 0.8333, 1.0, 0.1687], ["Ga", 0.6667, 0.1667, 0.1687], ["Ga", 0.8333, 0.5, 0.1687], ["Ga", 0.0, 0.8333, 0.1687], ["Ga", 1.0, 0.3333, 0.1687], ["N", 0.0, 0.5, 0.1826], ["N", 0.1667, 0.8333, 0.1826], ["N", 0.0, 0.0, 0.1826], ["N", 0.1667, 0.3333, 0.1826], ["N", 0.3333, 0.6667, 0.1826], ["N", 0.3333, 0.1667, 0.1826], ["N", 0.5, 0.5, 0.1826], ["N", 0.6667, 0.8333, 0.1826], ["N", 0.5, 0.0, 0.1826], ["N", 0.6667, 0.3333, 0.1826], ["N", 0.8333, 0.6667, 0.1826], ["N", 0.8333, 0.1667, 0.1826], ["Ga", 0.0, 0.5, 0.225], ["Ga", 0.1667, 0.8333, 0.225], ["Ga", 0.0, 0.0, 0.225], ["Ga", 0.1667, 0.3333, 0.225], ["Ga", 0.3333, 0.6667, 0.225], ["Ga", 0.3333, 0.1667, 0.225], ["Ga", 0.5, 0.5, 0.225], ["Ga", 0.6667, 0.8333, 0.225], ["Ga", 0.5, 0.0, 0.225], ["Ga", 0.6667, 0.3333, 0.225], ["Ga", 0.8333, 0.6667, 0.225], ["Ga", 0.8333, 0.1667, 0.225], ["N", 0.1667, 0.6667, 0.2388], ["N", 0.3333, 1.0, 0.2388], ["N", 0.1667, 0.1667, 0.2388], ["N", 0.3333, 0.5, 0.2388], ["N", 0.5, 0.8333, 0.2388], ["N", 0.5, 0.3333, 0.2388], ["N", 0.6667, 0.6667, 0.2388], ["N", 0.8333, 1.0, 0.2388], ["N", 0.6667, 0.1667, 0.2388], ["N", 0.8333, 0.5, 0.2388], ["N", 0.0, 0.8333, 0.2388], ["N", 1.0, 0.3333, 0.2388], ["H", 0.3333, 1.0, 0.2609], ["H", 0.1667, 0.1667, 0.2609], ["H", 0.3333, 0.5, 0.2609], ["H", 0.5, 0.8333, 0.2609], ["H", 0.6667, 0.6667, 0.2609], ["H", 0.6667, 0.1667, 0.2609], ["H", 0.8333, 0.5, 0.2609], ["H", 0.0, 0.8333, 0.2609], ["H", 1.0, 0.3333, 0.2609], ["O", 0.7045, 0.4092, 0.6518], ["O", 0.0938, 0.2378, 0.7382], ["O", 0.3098, 0.3136, 0.6965], ["O", 0.4038, 0.7469, 0.7451], ["O", 0.805, 0.1498, 0.9632], ["O", 0.187, 0.4872, 0.7116], ["Si", 0.3197, 0.8238, 0.735], ["O", 0.2337, 0.2421, 0.9204], ["O", 0.0099, 0.5647, 0.8906], ["O", 0.0309, 0.0412, 0.9577], ["Si", 0.0058, 0.1441, 0.8032], ["O", 0.4337, 0.5962, 0.8876], ["Zr", 0.2333, 0.1539, 0.724], ["O", 0.6449, 0.0833, 0.8158], ["O", 0.0943, 0.6084, 0.8168], ["Si", 0.7959, 0.1669, 0.6817], ["Si", 0.4857, 0.6532, 0.6593], ["O", 0.7692, 0.1407, 0.6472], ["Si", 0.1712, 0.5108, 0.9488], ["Zr", 0.7793, 0.7837, 0.7863], ["Zr", 0.1504, 0.4495, 0.8249], ["O", 0.9892, 0.3636, 0.8522], ["O", 0.3309, 0.0546, 0.9011], ["O", 0.1151, 0.4795, 0.766], ["O", 0.5313, 0.4856, 0.8533], ["O", 0.8458, 0.6792, 0.6424], ["O", 0.9839, 0.5273, 0.6442], ["O", 0.5979, 0.5898, 0.7675], ["O", 0.7206, 0.8279, 0.7455], ["Zr", 0.0545, 0.7842, 0.7152], ["O", 0.14, 0.1049, 0.876], ["O", 0.0313, 0.5264, 0.957], ["O", 0.3469, 0.1615, 0.6475], ["O", 0.2431, 0.9114, 0.8497], ["O", 0.7352, 0.3796, 0.8504], ["O", 0.7702, 0.1329, 0.868], ["Zr", 0.3333, 0.9157, 0.9311], ["Si", 0.1742, 0.4115, 0.7419], ["Si", 0.308, 0.6286, 0.8927], ["O", 0.1929, 0.9942, 0.6926], ["O", 0.1561, 0.8198, 0.9567], ["O", 0.614, 0.4765, 0.7165], ["Si", 0.2027, 0.0131, 0.6578], ["O", 0.3331, 0.1397, 0.9596], ["Zr", 0.344, 0.3119, 0.8775], ["O", 0.3075, 0.639, 0.9627], ["O", 0.1982, 0.5097, 0.9147], ["O", 0.6133, 0.7907, 0.6457], ["Zr", 0.0275, 0.5991, 0.7758], ["Zr", 0.7041, 0.4745, 0.7568], ["O", 0.3368, 0.2203, 0.7607], ["Si", 0.549, 0.1419, 0.7224], ["O", 0.919, 0.3272, 0.6873], ["Zr", 0.4967, 0.369, 0.6833], ["O", 0.03, 0.9552, 0.7309], ["O", 0.6511, 0.1391, 0.6976], ["Si", 0.7719, 0.7328, 0.9436], ["Si", 0.6445, 0.4417, 0.9324], ["O", 0.8393, 0.4211, 0.7801], ["O", 0.1749, 0.2654, 0.8022], ["Zr", 0.7152, 0.5284, 0.8326], ["Zr", 0.9828, 0.658, 0.9269], ["O", 0.8553, 0.6691, 0.9632], ["Si", 0.3615, 0.2806, 0.9429], ["Zr", 0.8485, 0.3597, 0.8814], ["Zr", 0.9584, 0.1724, 0.9407], ["O", 0.3964, 0.4047, 0.9652], ["Zr", 0.0954, 0.7135, 0.8576], ["O", 0.5826, 0.3979, 0.7966], ["O", 0.5755, 0.8643, 0.8497], ["O", 0.3892, 0.1967, 0.8524], ["O", 0.5102, 0.052, 0.8659], ["O", 0.6338, 0.2531, 0.7486], ["O", 0.3361, 0.6405, 0.6488], ["O", 0.9469, 0.2526, 0.7983], ["O", 0.3481, 0.7794, 0.906], ["O", 0.1257, 0.3549, 0.9619], ["O", 0.6405, 0.5876, 0.9323], ["Si", 0.6284, 0.0307, 0.8496], ["O", 0.2055, 0.8778, 0.6447], ["O", 0.9305, 0.6244, 0.6887], ["O", 0.677, 0.7162, 0.8222], ["O", 0.1815, 0.7894, 0.7557], ["O", 0.9311, 0.043, 0.9062], ["O", 0.5, 0.6466, 0.6937], ["O", 0.6443, 0.3733, 0.9627], ["O", 0.0677, 0.0188, 0.6458], ["O", 0.8932, 0.7945, 0.9187], ["O", 0.3383, 0.4651, 0.752], ["O", 0.1339, 0.3557, 0.6462], ["Zr", 0.8864, 0.0311, 0.7352], ["O", 0.4904, 0.5104, 0.6479], ["Zr", 0.3904, 0.3793, 0.7875], ["Zr", 0.7524, 0.2091, 0.7839], ["O", 0.4786, 0.9805, 0.9594], ["O", 0.4892, 0.3362, 0.9175], ["O", 0.2543, 0.6248, 0.8588], ["O", 0.4508, 0.1938, 0.7065], ["O", 0.7728, 0.1042, 0.7531], ["Zr", 0.1042, 0.4697, 0.673], ["Si", 0.3632, 0.049, 0.8658], ["Si", 0.8601, 0.5577, 0.658], ["O", 0.9503, 0.2837, 0.9075], ["O", 0.9083, 0.6769, 0.8484], ["O", 0.7261, 0.829, 0.9604], ["O", 0.7788, 0.4635, 0.9139], ["O", 0.3632, 0.5367, 0.8131], ["O", 0.954, 0.0746, 0.8345], ["Zr", 0.5165, 0.6598, 0.7359], ["O", 0.1135, 0.82, 0.9016], ["O", 0.8425, 0.6486, 0.7921], ["O", 0.4368, 0.9894, 0.7353], ["O", 0.9352, 0.0051, 0.7821], ["Zr", 0.0892, 0.9987, 0.9125], ["Zr", 0.9936, 0.1788, 0.8712], ["Zr", 0.4956, 0.6576, 0.8458], ["O", 0.8429, 0.062, 0.6958], ["O", 0.9109, 0.6281, 0.7429], ["O", 0.2289, 0.7711, 0.7051], ["O", 0.2052, 0.3502, 0.8588]]}, "structure_after_r2scan": {"lattice_angstrom": [[9.567, 5.524, 0.0], [-9.567, 5.524, 0.0], [0.0, 0.0, 46.18]], "sites_fractional": [["Ga", 0.9985, 0.502, 0.6049], ["Ga", 0.1675, 0.8356, 0.6068], ["Ga", 0.0089, 0.0032, 0.6094], ["Ga", 0.1645, 0.3362, 0.6087], ["Ga", 0.3328, 0.6662, 0.6088], ["Ga", 0.3365, 0.1722, 0.6076], ["Ga", 0.5005, 0.5016, 0.6059], ["Ga", 0.6664, 0.8331, 0.6091], ["Ga", 0.5002, 0.005, 0.6018], ["Ga", 0.6734, 0.3463, 0.6111], ["Ga", 0.8356, 0.6743, 0.6043], ["Ga", 0.8308, 0.1657, 0.6103], ["N", 0.1699, 0.6688, 0.594], ["N", 0.335, 0.0052, 0.5922], ["N", 0.1706, 0.1741, 0.5939], ["N", 0.3326, 0.5016, 0.5934], ["N", 0.4994, 0.8361, 0.5943], ["N", 0.5053, 0.3367, 0.5947], ["N", 0.6654, 0.6693, 0.5926], ["N", 0.836, 0.0001, 0.5962], ["N", 0.6677, 0.1753, 0.5951], ["N", 0.8326, 0.5024, 0.5923], ["N", 0.0046, 0.8389, 0.5922], ["N", 0.9946, 0.3315, 0.5939], ["Ga", 0.1678, 0.6674, 0.5515], ["Ga", 0.3325, 0.0008, 0.5505], ["Ga", 0.1668, 0.1678, 0.5519], ["Ga", 0.3324, 0.4995, 0.5515], ["Ga", 0.4998, 0.8321, 0.5513], ["Ga", 0.5013, 0.3335, 0.5519], ["Ga", 0.6664, 0.6671, 0.5509], ["Ga", 0.8344, 0.9999, 0.5528], ["Ga", 0.6688, 0.1702, 0.5517], ["Ga", 0.8325, 0.4996, 0.5508], ["Ga", 0.0009, 0.8349, 0.5509], ["Ga", 0.9993, 0.3323, 0.5517], ["N", 0.0, 0.5, 0.5375], ["N", 0.1667, 0.8333, 0.5375], ["N", 0.0, 0.0, 0.5375], ["N", 0.1667, 0.3333, 0.5375], ["N", 0.3333, 0.6667, 0.5375], ["N", 0.3333, 0.1667, 0.5375], ["N", 0.5, 0.5, 0.5375], ["N", 0.6667, 0.8333, 0.5375], ["N", 0.5, 0.0, 0.5375], ["N", 0.6667, 0.3333, 0.5375], ["N", 0.8333, 0.6667, 0.5375], ["N", 0.8333, 0.1667, 0.5375], ["Ga", 0.0, 0.5, 0.4951], ["Ga", 0.1667, 0.8333, 0.4951], ["Ga", 0.0, 0.0, 0.4951], ["Ga", 0.1667, 0.3333, 0.4951], ["Ga", 0.3333, 0.6667, 0.4951], ["Ga", 0.3333, 0.1667, 0.4951], ["Ga", 0.5, 0.5, 0.4951], ["Ga", 0.6667, 0.8333, 0.4951], ["Ga", 0.5, 0.0, 0.4951], ["Ga", 0.6667, 0.3333, 0.4951], ["Ga", 0.8333, 0.6667, 0.4951], ["Ga", 0.8333, 0.1667, 0.4951], ["N", 0.1667, 0.6667, 0.4812], ["N", 0.3333, 1.0, 0.4812], ["N", 0.1667, 0.1667, 0.4812], ["N", 0.3333, 0.5, 0.4812], ["N", 0.5, 0.8333, 0.4812], ["N", 0.5, 0.3333, 0.4812], ["N", 0.6667, 0.6667, 0.4812], ["N", 0.8333, 1.0, 0.4812], ["N", 0.6667, 0.1667, 0.4812], ["N", 0.8333, 0.5, 0.4812], ["N", 0.0, 0.8333, 0.4812], ["N", 1.0, 0.3333, 0.4812], ["Ga", 0.1667, 0.6667, 0.4389], ["Ga", 0.3333, 1.0, 0.4389], ["Ga", 0.1667, 0.1667, 0.4389], ["Ga", 0.3333, 0.5, 0.4389], ["Ga", 0.5, 0.8333, 0.4389], ["Ga", 0.5, 0.3333, 0.4389], ["Ga", 0.6667, 0.6667, 0.4389], ["Ga", 0.8333, 1.0, 0.4389], ["Ga", 0.6667, 0.1667, 0.4389], ["Ga", 0.8333, 0.5, 0.4389], ["Ga", 0.0, 0.8333, 0.4389], ["Ga", 1.0, 0.3333, 0.4389], ["N", 0.0, 0.5, 0.425], ["N", 0.1667, 0.8333, 0.425], ["N", 0.0, 0.0, 0.425], ["N", 0.1667, 0.3333, 0.425], ["N", 0.3333, 0.6667, 0.425], ["N", 0.3333, 0.1667, 0.425], ["N", 0.5, 0.5, 0.425], ["N", 0.6667, 0.8333, 0.425], ["N", 0.5, 0.0, 0.425], ["N", 0.6667, 0.3333, 0.425], ["N", 0.8333, 0.6667, 0.425], ["N", 0.8333, 0.1667, 0.425], ["Ga", 0.0, 0.5, 0.3826], ["Ga", 0.1667, 0.8333, 0.3826], ["Ga", 0.0, 0.0, 0.3826], ["Ga", 0.1667, 0.3333, 0.3826], ["Ga", 0.3333, 0.6667, 0.3826], ["Ga", 0.3333, 0.1667, 0.3826], ["Ga", 0.5, 0.5, 0.3826], ["Ga", 0.6667, 0.8333, 0.3826], ["Ga", 0.5, 0.0, 0.3826], ["Ga", 0.6667, 0.3333, 0.3826], ["Ga", 0.8333, 0.6667, 0.3826], ["Ga", 0.8333, 0.1667, 0.3826], ["N", 0.1667, 0.6667, 0.3688], ["N", 0.3333, 1.0, 0.3688], ["N", 0.1667, 0.1667, 0.3688], ["N", 0.3333, 0.5, 0.3688], ["N", 0.5, 0.8333, 0.3688], ["N", 0.5, 0.3333, 0.3688], ["N", 0.6667, 0.6667, 0.3688], ["N", 0.8333, 1.0, 0.3688], ["N", 0.6667, 0.1667, 0.3688], ["N", 0.8333, 0.5, 0.3688], ["N", 0.0, 0.8333, 0.3688], ["N", 1.0, 0.3333, 0.3688], ["H", 0.3333, 1.0, 0.3467], ["H", 0.1667, 0.1667, 0.3467], ["H", 0.3333, 0.5, 0.3467], ["H", 0.5, 0.8333, 0.3467], ["H", 0.6667, 0.6667, 0.3467], ["H", 0.6667, 0.1667, 0.3467], ["H", 0.8333, 0.5, 0.3467], ["H", 0.0, 0.8333, 0.3467], ["H", 1.0, 0.3333, 0.3467], ["Ga", 0.002, 0.4995, 0.9996], ["Ga", 0.1647, 0.8295, 0.9982], ["Ga", 0.0027, 0.0009, 0.9977], ["Ga", 0.1677, 0.3345, 0.0016], ["Ga", 0.3354, 0.6663, 0.0017], ["Ga", 0.3335, 0.1597, 1.0], ["Ga", 0.487, 0.4834, 0.0001], ["Ga", 0.6726, 0.8293, 0.9986], ["Ga", 0.5003, 0.9971, 0.9987], ["Ga", 0.6635, 0.3329, 0.0001], ["Ga", 0.8337, 0.6618, 0.0029], ["Ga", 0.8271, 0.1624, 0.0023], ["N", 0.1657, 0.6664, 0.014], ["N", 0.3306, 0.9926, 0.0135], ["N", 0.1683, 0.1667, 0.0132], ["N", 0.3317, 0.4987, 0.0155], ["N", 0.5065, 0.8324, 0.0128], ["N", 0.4966, 0.3254, 0.0152], ["N", 0.6597, 0.6548, 0.0129], ["N", 0.8355, 0.9967, 0.014], ["N", 0.6612, 0.1655, 0.0139], ["N", 0.8355, 0.4954, 0.014], ["N", 0.0013, 0.8348, 0.0132], ["N", 0.9974, 0.3323, 0.0144], ["Ga", 0.1662, 0.6671, 0.0561], ["Ga", 0.3329, 0.9988, 0.0557], ["Ga", 0.1669, 0.1665, 0.0557], ["Ga", 0.3333, 0.4998, 0.0569], ["Ga", 0.5017, 0.8339, 0.0556], ["Ga", 0.4994, 0.3322, 0.0566], ["Ga", 0.6646, 0.6649, 0.0557], ["Ga", 0.8341, 0.9991, 0.0559], ["Ga", 0.665, 0.1665, 0.0561], ["Ga", 0.8338, 0.4986, 0.0564], ["Ga", 0.0016, 0.8351, 0.0558], ["Ga", 0.9997, 0.3338, 0.0564], ["N", 0.0, 0.5, 0.0701], ["N", 0.1667, 0.8333, 0.0701], ["N", 0.0, 0.0, 0.0701], ["N", 0.1667, 0.3333, 0.0701], ["N", 0.3333, 0.6667, 0.0701], ["N", 0.3333, 0.1667, 0.0701], ["N", 0.5, 0.5, 0.0701], ["N", 0.6667, 0.8333, 0.0701], ["N", 0.5, 0.0, 0.0701], ["N", 0.6667, 0.3333, 0.0701], ["N", 0.8333, 0.6667, 0.0701], ["N", 0.8333, 0.1667, 0.0701], ["Ga", 0.0, 0.5, 0.1125], ["Ga", 0.1667, 0.8333, 0.1125], ["Ga", 0.0, 0.0, 0.1125], ["Ga", 0.1667, 0.3333, 0.1125], ["Ga", 0.3333, 0.6667, 0.1125], ["Ga", 0.3333, 0.1667, 0.1125], ["Ga", 0.5, 0.5, 0.1125], ["Ga", 0.6667, 0.8333, 0.1125], ["Ga", 0.5, 0.0, 0.1125], ["Ga", 0.6667, 0.3333, 0.1125], ["Ga", 0.8333, 0.6667, 0.1125], ["Ga", 0.8333, 0.1667, 0.1125], ["N", 0.1667, 0.6667, 0.1263], ["N", 0.3333, 1.0, 0.1263], ["N", 0.1667, 0.1667, 0.1263], ["N", 0.3333, 0.5, 0.1263], ["N", 0.5, 0.8333, 0.1263], ["N", 0.5, 0.3333, 0.1263], ["N", 0.6667, 0.6667, 0.1263], ["N", 0.8333, 1.0, 0.1263], ["N", 0.6667, 0.1667, 0.1263], ["N", 0.8333, 0.5, 0.1263], ["N", 0.0, 0.8333, 0.1263], ["N", 1.0, 0.3333, 0.1263], ["Ga", 0.1667, 0.6667, 0.1687], ["Ga", 0.3333, 1.0, 0.1687], ["Ga", 0.1667, 0.1667, 0.1687], ["Ga", 0.3333, 0.5, 0.1687], ["Ga", 0.5, 0.8333, 0.1687], ["Ga", 0.5, 0.3333, 0.1687], ["Ga", 0.6667, 0.6667, 0.1687], ["Ga", 0.8333, 1.0, 0.1687], ["Ga", 0.6667, 0.1667, 0.1687], ["Ga", 0.8333, 0.5, 0.1687], ["Ga", 0.0, 0.8333, 0.1687], ["Ga", 1.0, 0.3333, 0.1687], ["N", 0.0, 0.5, 0.1826], ["N", 0.1667, 0.8333, 0.1826], ["N", 0.0, 0.0, 0.1826], ["N", 0.1667, 0.3333, 0.1826], ["N", 0.3333, 0.6667, 0.1826], ["N", 0.3333, 0.1667, 0.1826], ["N", 0.5, 0.5, 0.1826], ["N", 0.6667, 0.8333, 0.1826], ["N", 0.5, 0.0, 0.1826], ["N", 0.6667, 0.3333, 0.1826], ["N", 0.8333, 0.6667, 0.1826], ["N", 0.8333, 0.1667, 0.1826], ["Ga", 0.0, 0.5, 0.225], ["Ga", 0.1667, 0.8333, 0.225], ["Ga", 0.0, 0.0, 0.225], ["Ga", 0.1667, 0.3333, 0.225], ["Ga", 0.3333, 0.6667, 0.225], ["Ga", 0.3333, 0.1667, 0.225], ["Ga", 0.5, 0.5, 0.225], ["Ga", 0.6667, 0.8333, 0.225], ["Ga", 0.5, 0.0, 0.225], ["Ga", 0.6667, 0.3333, 0.225], ["Ga", 0.8333, 0.6667, 0.225], ["Ga", 0.8333, 0.1667, 0.225], ["N", 0.1667, 0.6667, 0.2388], ["N", 0.3333, 1.0, 0.2388], ["N", 0.1667, 0.1667, 0.2388], ["N", 0.3333, 0.5, 0.2388], ["N", 0.5, 0.8333, 0.2388], ["N", 0.5, 0.3333, 0.2388], ["N", 0.6667, 0.6667, 0.2388], ["N", 0.8333, 1.0, 0.2388], ["N", 0.6667, 0.1667, 0.2388], ["N", 0.8333, 0.5, 0.2388], ["N", 0.0, 0.8333, 0.2388], ["N", 1.0, 0.3333, 0.2388], ["H", 0.3333, 1.0, 0.2609], ["H", 0.1667, 0.1667, 0.2609], ["H", 0.3333, 0.5, 0.2609], ["H", 0.5, 0.8333, 0.2609], ["H", 0.6667, 0.6667, 0.2609], ["H", 0.6667, 0.1667, 0.2609], ["H", 0.8333, 0.5, 0.2609], ["H", 0.0, 0.8333, 0.2609], ["H", 1.0, 0.3333, 0.2609], ["O", 0.7063, 0.4085, 0.6521], ["O", 0.1002, 0.2297, 0.7397], ["O", 0.3077, 0.3087, 0.6977], ["O", 0.4222, 0.7456, 0.7403], ["O", 0.8085, 0.1476, 0.9634], ["O", 0.1825, 0.4769, 0.7132], ["Si", 0.3287, 0.816, 0.7326], ["O", 0.2328, 0.236, 0.9204], ["O", 0.0171, 0.5619, 0.892], ["O", 0.0305, 0.0372, 0.9578], ["Si", 0.0104, 0.1364, 0.8032], ["O", 0.4496, 0.6133, 0.8885], ["Zr", 0.2407, 0.1478, 0.7249], ["O", 0.6474, 0.082, 0.8156], ["O", 0.0991, 0.6029, 0.8169], ["Si", 0.7998, 0.1603, 0.6818], ["Si", 0.4856, 0.6437, 0.659], ["O", 0.7722, 0.133, 0.6474], ["Si", 0.1755, 0.5084, 0.9486], ["Zr", 0.7834, 0.775, 0.7879], ["Zr", 0.1528, 0.4418, 0.8241], ["O", 0.9927, 0.3624, 0.8522], ["O", 0.334, 0.0543, 0.9003], ["O", 0.1247, 0.47, 0.7687], ["O", 0.5257, 0.4741, 0.8534], ["O", 0.8509, 0.678, 0.6429], ["O", 0.9863, 0.5242, 0.6448], ["O", 0.5976, 0.5843, 0.7712], ["O", 0.7318, 0.8138, 0.7451], ["Zr", 0.0598, 0.778, 0.7155], ["O", 0.1398, 0.0984, 0.8759], ["O", 0.0364, 0.5261, 0.9569], ["O", 0.3446, 0.1577, 0.6474], ["O", 0.2451, 0.9027, 0.8495], ["O", 0.7281, 0.3666, 0.852], ["O", 0.7737, 0.1284, 0.8676], ["Zr", 0.3358, 0.9185, 0.9313], ["Si", 0.1799, 0.4032, 0.7433], ["Si", 0.314, 0.6296, 0.8932], ["O", 0.2009, 0.991, 0.6928], ["O", 0.1584, 0.8202, 0.9569], ["O", 0.6106, 0.4853, 0.7205], ["Si", 0.2035, 0.0093, 0.6581], ["O", 0.3343, 0.1361, 0.9594], ["Zr", 0.3406, 0.296, 0.8768], ["O", 0.3108, 0.6352, 0.963], ["O", 0.2072, 0.5061, 0.9148], ["O", 0.6155, 0.7837, 0.6466], ["Zr", 0.0365, 0.5932, 0.776], ["Zr", 0.7103, 0.4697, 0.7587], ["O", 0.3467, 0.2192, 0.7614], ["Si", 0.5525, 0.1399, 0.7214], ["O", 0.9198, 0.322, 0.6875], ["Zr", 0.497, 0.3833, 0.6853], ["O", 0.0404, 0.95, 0.7319], ["O", 0.654, 0.1298, 0.6976], ["Si", 0.7717, 0.7284, 0.9436], ["Si", 0.6457, 0.4366, 0.9322], ["O", 0.8485, 0.4141, 0.7789], ["O", 0.1793, 0.2585, 0.8024], ["Zr", 0.714, 0.5176, 0.8339], ["Zr", 0.986, 0.6568, 0.9272], ["O", 0.8568, 0.6663, 0.9633], ["Si", 0.3618, 0.2771, 0.9427], ["Zr", 0.8539, 0.3588, 0.8815], ["Zr", 0.9606, 0.17, 0.9407], ["O", 0.3968, 0.4, 0.9653], ["Zr", 0.1006, 0.7051, 0.858], ["O", 0.5899, 0.3885, 0.7973], ["O", 0.5784, 0.8615, 0.8483], ["O", 0.3869, 0.1856, 0.8506], ["O", 0.5124, 0.0455, 0.8659], ["O", 0.6389, 0.247, 0.7482], ["O", 0.3385, 0.6375, 0.6493], ["O", 0.9491, 0.2429, 0.7984], ["O", 0.3421, 0.7765, 0.9066], ["O", 0.1274, 0.352, 0.962], ["O", 0.6406, 0.5819, 0.933], ["Si", 0.6318, 0.0277, 0.8491], ["O", 0.2046, 0.8732, 0.6448], ["O", 0.928, 0.6166, 0.6896], ["O", 0.6851, 0.7101, 0.8245], ["O", 0.1935, 0.7773, 0.7546], ["O", 0.9308, 0.0396, 0.9061], ["O", 0.4969, 0.6137, 0.6926], ["O", 0.6454, 0.3649, 0.9621], ["O", 0.0656, 0.0125, 0.6467], ["O", 0.8916, 0.7903, 0.9186], ["O", 0.3451, 0.4601, 0.7525], ["O", 0.1372, 0.3548, 0.6469], ["Zr", 0.8918, 0.0208, 0.7355], ["O", 0.4883, 0.502, 0.6463], ["Zr", 0.3974, 0.3752, 0.7888], ["Zr", 0.756, 0.2007, 0.7831], ["O", 0.4793, 0.9773, 0.9597], ["O", 0.4895, 0.3323, 0.9174], ["O", 0.2577, 0.6202, 0.8594], ["O", 0.4639, 0.2039, 0.7059], ["O", 0.7739, 0.0874, 0.7537], ["Zr", 0.1059, 0.4665, 0.6741], ["Si", 0.3652, 0.0416, 0.8651], ["Si", 0.8622, 0.5544, 0.6584], ["O", 0.9511, 0.2806, 0.9077], ["O", 0.9101, 0.6607, 0.8494], ["O", 0.7264, 0.8244, 0.9607], ["O", 0.7814, 0.4624, 0.9137], ["O", 0.3653, 0.5307, 0.8136], ["O", 0.9584, 0.0681, 0.8346], ["Zr", 0.5299, 0.6461, 0.7357], ["O", 0.1137, 0.819, 0.9019], ["O", 0.8418, 0.6361, 0.7933], ["O", 0.4336, 0.986, 0.7331], ["O", 0.9399, 0.9963, 0.7824], ["Zr", 0.0858, 0.9931, 0.9126], ["Zr", 0.9936, 0.1742, 0.8708], ["Zr", 0.4992, 0.6542, 0.8462], ["O", 0.8497, 0.0579, 0.6962], ["O", 0.9195, 0.6282, 0.7442], ["O", 0.2303, 0.7606, 0.7036], ["O", 0.2075, 0.3452, 0.8589]]}, "definitions": "The barrier for holes is the channel's valence edge less the insulator's, and that for electrons is the insulator's conduction edge less the channel's. By our own rule, the glass's valence edge passes over one filled level for every 20 anions, which in oxides usually puts it 0.2 to 0.7 eV under the highest, and with nitrogen can put it further. Its conduction edge passes over up to as many empty levels that are spread over fewer than ten atoms.", "notes_on_the_results": {"known_limit": "Against 12 measured cases on GaN and SiC, ten of this method's conduction edges were within about 0.8 eV, as often high as low. MgO's was about 3 eV too low, and that of an oxide of Al and Ti 1.5 eV too high. So a change in the barrier for electrons between insulators was no better than predicting none. "}, "run_times": ["r²SCAN and HSE06 on the channel's crystal (4 atoms): 11 s on 16 vCPUs (Intel Xeon).", "melt, quench and vibrations of the glass with PET-MAD, 6 runs (105 atoms): 1,181 to 1,304 s each on 4 vCPUs (Intel Xeon).", "r²SCAN relaxation of the glass in the DFT code, 6 runs (105 atoms): 92 to 478 s each on 16 vCPUs (AMD EPYC, Intel Xeon).", "levels of the glass in the DFT code, once with HSE06 and twice with dielectric-dependent PBE0, 6 runs (105 atoms): 206 to 408 s each on 16 vCPUs (AMD EPYC, Intel Xeon).", "melt and quench of the insulator on the channel with PET-MAD, 10 runs (288 atoms): 1,072 to 1,802 s each on 16 vCPUs (AMD EPYC).", "r²SCAN relaxation of the stack in the DFT code, 10 runs (378 atoms): 328 to 845 s each on 16 vCPUs (AMD EPYC, Intel Xeon)."]}